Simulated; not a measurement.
{"formula": "CoRh2Ir", "space_group": "Pmmm", "property": "band gap", "method": {"name": "HSE06, without phonons or spin–orbit coupling", "program": "dft", "known_error": "In our tests HSE06 closed several narrow gaps, of up to 0.3 eV, and an optical one of 0.75 eV. A zero can also be false where the real crystal has a lower symmetry."}, "notes": ["The remaining notes are on the crystal's structure and ground state.", "r²SCAN puts the magnetic metals Cr, Fe and Co too low in energy beside many of their compounds, so one that has been made can seem unstable, most of all where that element is among its competing phases.", "r²SCAN can give a metal moments that are too large, or that the real one lacks, and can choose the wrong order."], "structure": {"cell": {"a": 2.673, "b": 3.766, "c": 5.276}, "sites": [["Co", "1a", 0, 0, 0], ["Rh", "2t", 0.5, 0.5, 0.2447], ["Ir", "1c", 0, 0, 0.5]], "relaxed_in": "r²SCAN", "starting_structure": "a calculated one from the Alexandria database"}, "values": {"band_gap_eV": 0.0}, "ground_state": {"method": "r²SCAN", "program": "dft", "energy_above_hull_meV_per_atom": 58, "band_gap_eV": 0.0, "band_gap_with_spin_orbit_eV": 0.0, "magnetic_order": "antiferromagnetic"}, "run_times": {"this_property": ["HSE06 single point with band energies (8 atoms, 144 k-points, bands at 7 k-points, spin-polarised): 60 s on 16 vCPUs (Intel Xeon).", "HSE06 single point (8 atoms, 144 k-points, spin-polarised): 30 s on 16 vCPUs (Intel Xeon).", "Together these used 24 vCPU-minutes."]}}